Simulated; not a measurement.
{"series": "Adatoms on W(110)", "what_changes": "the adatom", "about": "These values are gathered from the members' own records, and the series may have further members that aren't given here. A pair of members is compared in the methods that have both. The methods disagree on it if two put it in opposite orders, each by more than any stated margin, and it's otherwise too close to tell if one is within that margin. Signs are counted likewise. A percentage is null where the mean size is within the margin. Agreement between methods doesn't show that they're right.", "quantities": [{"quantity": "barrier for hopping, in the easiest direction, in eV", "methods_and_checks": ["Plane-wave PAW in the DFT code. Sites and paths were searched on a learned potential that was corrected to each member's first method, and were converged in every semilocal one, while any hybrid's values are single points. A barrier for hopping is the highest saddle on the lowest route that was found from the adatom's lowest site to a copy of it, less that site's energy. On flat faces, mostly of metals, r²SCAN+rVV10's barriers have a median error of 26% against 87 measurements, which misses our mark of 20%."], "members": [{"member": "H", "r²SCAN+rVV10": 0.099, "PBEsol": 0.092, "RPBE": 0.064}, {"member": "B", "r²SCAN+rVV10": 1.192, "PBEsol": 1.189, "RPBE": 1.122}, {"member": "C", "r²SCAN+rVV10": 1.121, "PBEsol": 1.189, "RPBE": 1.045}, {"member": "N", "r²SCAN+rVV10": 0.766, "PBEsol": 0.714, "RPBE": 0.586}, {"member": "O", "r²SCAN+rVV10": 0.589, "PBEsol": 0.561, "RPBE": 0.437}, {"member": "F", "r²SCAN+rVV10": 0.028, "PBEsol": 0.055, "RPBE": 0.165}, {"member": "Na", "r²SCAN+rVV10": 0.043, "PBEsol": 0.049, "RPBE": 0.047}, {"member": "Mg", "r²SCAN+rVV10": 0.25, "PBEsol": 0.241, "RPBE": 0.223}, {"member": "Al", "r²SCAN+rVV10": 0.598, "PBEsol": 0.555, "RPBE": 0.525}, {"member": "Si", "r²SCAN+rVV10": 0.857, "PBEsol": 0.809, "RPBE": 0.756}, {"member": "P", "r²SCAN+rVV10": 0.924, "PBEsol": 0.89, "RPBE": 0.812}, {"member": "S", "r²SCAN+rVV10": 0.745, "PBEsol": 0.697, "RPBE": 0.606}, {"member": "Cl", "r²SCAN+rVV10": 0.22, "PBEsol": 0.218, "RPBE": 0.127}, {"member": "Ti", "r²SCAN+rVV10": 0.493, "PBEsol": 0.48, "RPBE": 0.472}, {"member": "V", "note": "Its own record lists a doubt.", "r²SCAN+rVV10": 0.567, "PBEsol": 0.597, "RPBE": 0.566}, {"member": "Cr", "note": "Its own record lists a doubt.", "r²SCAN+rVV10": 0.397, "PBEsol": 0.524, "RPBE": 0.43}, {"member": "Mn", "r²SCAN+rVV10": 0.344, "PBEsol": 0.417, "RPBE": 0.339}, {"member": "Fe", "r²SCAN+rVV10": 0.504, "PBEsol": 0.589, "RPBE": 0.503}, {"member": "Ni", "r²SCAN+rVV10": 0.491, "PBEsol": 0.505, "RPBE": 0.44}, {"member": "Cu", "r²SCAN+rVV10": 0.324, "PBEsol": 0.328, "RPBE": 0.258}, {"member": "Zn", "r²SCAN+rVV10": 0.316, "PBEsol": 0.294, "RPBE": 0.216}, {"member": "Ga", "r²SCAN+rVV10": 0.533, "PBEsol": 0.481, "RPBE": 0.402}, {"member": "Ge", "r²SCAN+rVV10": 0.705, "PBEsol": 0.659, "RPBE": 0.586}, {"member": "Y", "r²SCAN+rVV10": 0.286, "PBEsol": 0.302, "RPBE": 0.286}, {"member": "Zr", "r²SCAN+rVV10": 0.454, "PBEsol": 0.446, "RPBE": 0.423}, {"member": "Nb", "r²SCAN+rVV10": 0.63, "PBEsol": 0.645, "RPBE": 0.617}, {"member": "Mo", "r²SCAN+rVV10": 0.815, "PBEsol": 0.813, "RPBE": 0.777}, {"member": "Ru", "r²SCAN+rVV10": 0.876, "PBEsol": 0.876, "RPBE": 0.814}, {"member": "Rh", "r²SCAN+rVV10": 0.767, "PBEsol": 0.759, "RPBE": 0.691}, {"member": "Pd", "r²SCAN+rVV10": 0.514, "PBEsol": 0.511, "RPBE": 0.443}, {"member": "Ag", "r²SCAN+rVV10": 0.214, "PBEsol": 0.22, "RPBE": 0.159}, {"member": "In", "r²SCAN+rVV10": 0.299, "PBEsol": 0.273, "RPBE": 0.186}, {"member": "Sn", "r²SCAN+rVV10": 0.485, "PBEsol": 0.462, "RPBE": 0.396}, {"member": "Sb", "r²SCAN+rVV10": 0.683, "PBEsol": 0.655, "RPBE": 0.597}, {"member": "Hf", "r²SCAN+rVV10": 0.528, "PBEsol": 0.529, "RPBE": 0.494}, {"member": "Ta", "r²SCAN+rVV10": 0.742, "PBEsol": 0.75, "RPBE": 0.718}, {"member": "W", "r²SCAN+rVV10": 0.969, "PBEsol": 0.958, "RPBE": 0.92}, {"member": "Re", "r²SCAN+rVV10": 1.056, "PBEsol": 1.047, "RPBE": 0.995}, {"member": "Os", "r²SCAN+rVV10": 1.047, "PBEsol": 1.038, "RPBE": 0.969}, {"member": "Ir", "r²SCAN+rVV10": 0.925, "PBEsol": 0.911, "RPBE": 0.829}, {"member": "Pt", "r²SCAN+rVV10": 0.647, "PBEsol": 0.636, "RPBE": 0.55}, {"member": "Au", "r²SCAN+rVV10": 0.259, "PBEsol": 0.259, "RPBE": 0.188}, {"member": "Pb", "r²SCAN+rVV10": 0.329, "PBEsol": 0.327, "RPBE": 0.268}, {"member": "Bi", "r²SCAN+rVV10": 0.573, "PBEsol": 0.555, "RPBE": 0.501}], "agreement": {"margin": 0.02, "all methods": {"on_each_member's_sign": {"agree": 44, "disagree": 0}, "on_each_pair's_order": {"agree": 855, "disagree": 29, "too_close_to_tell": 62}}, "PBEsol against r²SCAN+rVV10": {"on_each_member's_sign": {"agree": 44, "disagree": 0}, "on_each_pair's_order": {"agree": 884, "disagree": 13, "too_close_to_tell": 49}, "mean_difference": -0.00225, "mean_absolute_difference_as_percent_of_the_mean_size": 4.2, "mean_absolute_difference_in_changes_between_members_as_percent_of_their_mean_size": 10.8}, "RPBE against r²SCAN+rVV10": {"on_each_member's_sign": {"agree": 44, "disagree": 0}, "on_each_pair's_order": {"agree": 862, "disagree": 23, "too_close_to_tell": 61}, "mean_difference": -0.0604, "mean_absolute_difference_as_percent_of_the_mean_size": 11.9, "mean_absolute_difference_in_changes_between_members_as_percent_of_their_mean_size": 17.4}}}, {"quantity": "barrier for hopping, in any other direction, in eV", "methods_and_checks": ["Plane-wave PAW in the DFT code. Sites and paths were searched on a learned potential that was corrected to each member's first method, and were converged in every semilocal one, while any hybrid's values are single points. A barrier for hopping is the highest saddle on the lowest route that was found from the adatom's lowest site to a copy of it, less that site's energy. On flat faces, mostly of metals, r²SCAN+rVV10's barriers have a median error of 26% against 87 measurements, which misses our mark of 20%."], "members": [{"member": "H", "r²SCAN+rVV10": 0.239, "PBEsol": 0.223, "RPBE": 0.234}, {"member": "F", "r²SCAN+rVV10": 0.179, "PBEsol": 0.153, "RPBE": 0.165}], "agreement": {"margin": 0.02, "all methods": {"on_each_member's_sign": {"agree": 2, "disagree": 0}, "on_each_pair's_order": {"agree": 1, "disagree": 0}}, "PBEsol against r²SCAN+rVV10": {"on_each_member's_sign": {"agree": 2, "disagree": 0}, "on_each_pair's_order": {"agree": 1, "disagree": 0}, "mean_difference": -0.021, "mean_absolute_difference_as_percent_of_the_mean_size": 10.0, "mean_absolute_difference_in_changes_between_members_as_percent_of_their_mean_size": 16.7}, "RPBE against r²SCAN+rVV10": {"on_each_member's_sign": {"agree": 2, "disagree": 0}, "on_each_pair's_order": {"agree": 1, "disagree": 0}, "mean_difference": -0.0095, "mean_absolute_difference_as_percent_of_the_mean_size": 4.5, "mean_absolute_difference_in_changes_between_members_as_percent_of_their_mean_size": 15.0}}}, {"quantity": "adsorption energy, in eV", "methods_and_checks": ["Plane-wave PAW in the DFT code. Sites and paths were searched on a learned potential that was corrected to each member's first method, and were converged in every semilocal one, while any hybrid's values are single points. An adsorption energy is from the clean slab and the free atom, and is negative where the atom binds. Against 26 measured adsorption energies of metal atoms, nearly all on metals, r²SCAN+rVV10's median error is 26% (0.53 eV; always guessing the measured median gives 15%), and it binds too strongly in 21. That misses our mark of 10%."], "members": [{"member": "H", "r²SCAN+rVV10": -3.219, "PBEsol": -3.219, "RPBE": -2.935}, {"member": "B", "r²SCAN+rVV10": -6.626, "PBEsol": -6.846, "RPBE": -6.089}, {"member": "C", "r²SCAN+rVV10": -8.122, "PBEsol": -8.637, "RPBE": -7.729}, {"member": "N", "r²SCAN+rVV10": -6.976, "PBEsol": -7.491, "RPBE": -6.637}, {"member": "O", "r²SCAN+rVV10": -7.316, "PBEsol": -7.731, "RPBE": -6.758}, {"member": "F", "r²SCAN+rVV10": -4.999, "PBEsol": -5.246, "RPBE": -4.664}, {"member": "Na", "r²SCAN+rVV10": -2.402, "PBEsol": -2.294, "RPBE": -1.98}, {"member": "Mg", "r²SCAN+rVV10": -2.448, "PBEsol": -2.294, "RPBE": -1.79}, {"member": "Al", "r²SCAN+rVV10": -4.367, "PBEsol": -4.317, "RPBE": -3.656}, {"member": "Si", "r²SCAN+rVV10": -6.042, "PBEsol": -6.093, "RPBE": -5.328}, {"member": "P", "r²SCAN+rVV10": -6.255, "PBEsol": -6.42, "RPBE": -5.59}, {"member": "S", "r²SCAN+rVV10": -6.609, "PBEsol": -6.734, "RPBE": -5.829}, {"member": "Cl", "r²SCAN+rVV10": -4.433, "PBEsol": -4.512, "RPBE": -3.729}, {"member": "Ti", "r²SCAN+rVV10": -5.21, "PBEsol": -5.925, "RPBE": -5.001}, {"member": "V", "note": "Its own record lists a doubt.", "r²SCAN+rVV10": -4.696, "PBEsol": -5.399, "RPBE": -4.502}, {"member": "Cr", "note": "Its own record lists a doubt.", "r²SCAN+rVV10": -3.328, "PBEsol": -3.758, "RPBE": -2.99}, {"member": "Mn", "r²SCAN+rVV10": -3.56, "PBEsol": -3.974, "RPBE": -3.106}, {"member": "Fe", "r²SCAN+rVV10": -4.561, "PBEsol": -5.215, "RPBE": -4.092}, {"member": "Ni", "r²SCAN+rVV10": -4.768, "PBEsol": -5.461, "RPBE": -4.354}, {"member": "Cu", "r²SCAN+rVV10": -3.934, "PBEsol": -3.89, "RPBE": -3.088}, {"member": "Zn", "r²SCAN+rVV10": -1.996, "PBEsol": -1.868, "RPBE": -1.175}, {"member": "Ga", "r²SCAN+rVV10": -3.91, "PBEsol": -3.874, "RPBE": -3.082}, {"member": "Ge", "r²SCAN+rVV10": -5.462, "PBEsol": -5.489, "RPBE": -4.634}, {"member": "Y", "r²SCAN+rVV10": -5.517, "PBEsol": -5.682, "RPBE": -4.784}, {"member": "Zr", "r²SCAN+rVV10": -6.361, "PBEsol": -7.018, "RPBE": -5.948}, {"member": "Nb", "r²SCAN+rVV10": -6.407, "PBEsol": -7.17, "RPBE": -6.073}, {"member": "Mo", "r²SCAN+rVV10": -5.324, "PBEsol": -6.302, "RPBE": -5.134}, {"member": "Ru", "r²SCAN+rVV10": -6.701, "PBEsol": -7.64, "RPBE": -6.224}, {"member": "Rh", "r²SCAN+rVV10": -6.41, "PBEsol": -7.173, "RPBE": -5.835}, {"member": "Pd", "r²SCAN+rVV10": -5.093, "PBEsol": -5.079, "RPBE": -4.019}, {"member": "Ag", "r²SCAN+rVV10": -3.171, "PBEsol": -3.121, "RPBE": -2.321}, {"member": "In", "r²SCAN+rVV10": -3.404, "PBEsol": -3.367, "RPBE": -2.606}, {"member": "Sn", "r²SCAN+rVV10": -4.783, "PBEsol": -4.812, "RPBE": -3.973}, {"member": "Sb", "r²SCAN+rVV10": -5.041, "PBEsol": -5.155, "RPBE": -4.27}, {"member": "Hf", "r²SCAN+rVV10": -6.66, "PBEsol": -6.997, "RPBE": -5.883}, {"member": "Ta", "r²SCAN+rVV10": -7.47, "PBEsol": -8.028, "RPBE": -6.774}, {"member": "W", "r²SCAN+rVV10": -6.984, "PBEsol": -7.724, "RPBE": -6.52}, {"member": "Re", "r²SCAN+rVV10": -7.051, "PBEsol": -7.737, "RPBE": -6.351}, {"member": "Os", "r²SCAN+rVV10": -7.951, "PBEsol": -8.724, "RPBE": -7.261}, {"member": "Ir", "r²SCAN+rVV10": -7.855, "PBEsol": -8.526, "RPBE": -7.085}, {"member": "Pt", "r²SCAN+rVV10": -6.948, "PBEsol": -7.154, "RPBE": -5.943}, {"member": "Au", "r²SCAN+rVV10": -4.223, "PBEsol": -4.143, "RPBE": -3.204}, {"member": "Pb", "r²SCAN+rVV10": -4.303, "PBEsol": -4.403, "RPBE": -3.591}, {"member": "Bi", "r²SCAN+rVV10": -4.539, "PBEsol": -4.743, "RPBE": -3.869}], "agreement": {"margin": 0.02, "all methods": {"on_each_member's_sign": {"agree": 44, "disagree": 0}, "on_each_pair's_order": {"agree": 892, "disagree": 45, "too_close_to_tell": 9}}, "PBEsol against r²SCAN+rVV10": {"on_each_member's_sign": {"agree": 44, "disagree": 0}, "on_each_pair's_order": {"agree": 901, "disagree": 34, "too_close_to_tell": 11}, "mean_difference": -0.317, "mean_absolute_difference_as_percent_of_the_mean_size": 6.6, "mean_absolute_difference_in_changes_between_members_as_percent_of_their_mean_size": 20.7}, "RPBE against r²SCAN+rVV10": {"on_each_member's_sign": {"agree": 44, "disagree": 0}, "on_each_pair's_order": {"agree": 905, "disagree": 31, "too_close_to_tell": 10}, "mean_difference": 0.614, "mean_absolute_difference_as_percent_of_the_mean_size": 11.6, "mean_absolute_difference_in_changes_between_members_as_percent_of_their_mean_size": 14.0}}}]}